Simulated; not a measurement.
{"formula": "K2LaCeTe4", "space_group": "P2/m", "property": "altermagnetism and spin splitting", "method": {"name": "r²SCAN+rVV10", "program": "dft", "known_error": "Its classing of a given order agreed with a second analysis for all 137 antiferromagnets in our tests, so it is as sure as the calculated order and structure."}, "notes": ["The values leave out spin–orbit coupling.", "The remaining notes are on the crystal's structure and ground state.", "r²SCAN leaves the 4f electron of trivalent Ce at the Fermi level, which can make an insulator a metal. A partly filled 4f shell has several states in r²SCAN, and a calculation can end in one that is up to 0.1 eV per atom above the lowest.", "r²SCAN+rVV10 can choose the wrong magnetic order, or give one to a crystal that really has none."], "caution": "The crystal's structure or ground state is in some doubt; see the notes after the results.", "values": {"is_altermagnet": false, "largest_spin_moment_within_a_sphere_μB": 1.05}, "structure": {"cell": {"a": 8.081, "b": 4.666, "c": 8.51, "beta": 108.45}, "sites": [["K", "1a", 0, 0, 0], ["K", "1e", 0.5, 0.5, 0], ["La", "1f", 0, 0.5, 0.5], ["Ce", "1g", 0.5, 0, 0.5], ["Te", "2m", 0.2421, 0, 0.7202], ["Te", "2n", 0.2624, 0.5, 0.281]], "relaxed_in": "r²SCAN+rVV10", "starting_structure": "a calculated one from the Alexandria database"}, "ground_state": {"method": "r²SCAN+rVV10", "program": "dft", "energy_above_hull_meV_per_atom": 0, "magnetic_order": "antiferromagnetic"}, "notes_on_the_results": {"notes": ["In the calculated order, spins are opposed in all of the Ce–Ce pairs at 4.67 Å. The real crystal's pattern can be another.", "It isn't an altermagnet, since a translation takes one spin's atoms to the other's, which makes the two spins' bands the same at every k-point. None of the orders that were searched is one.", "The remaining notes are on the crystal's structure and ground state.", "Beside the open 4f shell of trivalent Ce, the gap in r²SCAN+rVV10 usually opens at the 4f levels, and one of this size was typically a third of HSE06's in our tests."]}}